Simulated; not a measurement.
{"formula": "CrVO4", "space_group": "Pmn2_1", "property": "refractive index and optical absorption", "method": {"name": "r²SCAN+U by independent particles, moved to HSE06's gap, without excitons, local fields, phonons or spin–orbit coupling", "program": "dft", "known_error": "We have no test on magnets, and in our tests on 54 other crystals with direct gaps over 1.2 eV, it missed the refractive index measured below the gap by 3% on average."}, "notes": ["The onsets share the error of HSE06's gap. In our tests on 44 magnetic insulators of 3d metals, HSE06 missed the measured gap, mostly an edge of absorption, by 0.7 eV on average, and was usually too wide.", "Coordinates of k are in the reciprocal axes of the conventional cell.", "The remaining notes are on the crystal's structure and ground state.", "In our tests on oxides, the gap in r²SCAN with a U missed measured ones by 0.5 eV on average, and was about as often too wide as too narrow.", "r²SCAN+U can choose the wrong magnetic order, or give one to a crystal that really has none."], "caution": "Some of these results are doubtful; see the notes after them.", "values": {"refractive_index_at_long_wavelengths": 2.76, "electronic_permittivity": 7.61, "refractive_index_at_589_nm": 3.39, "refractive_index_at_589_nm_by_polarisation": {"along a": 3.44, "along b": 3.23, "along c": 3.5}, "birefringence_at_long_wavelengths": 0.263, "birefringence_at_589_nm": 0.273, "abbe_number": null, "onset_of_direct_absorption_at_1_per_μm_eV": 2.03, "onset_above_band_gap_eV": 0.27, "onset_of_direct_absorption_at_10_per_μm_eV": 2.22, "direct_absorption_at_589_nm_per_μm": 1.9, "efficiency_of_an_ideal_solar_cell_0.5_μm_thick_by_direct_absorption_percent": 18.7}, "structure": {"cell": {"a": 6.36, "b": 6.509, "c": 5.766}, "sites": [["Cr", "2a", 0, 0.2399, 0], ["Cr", "2a", 0, 0.7514, 0.2477], ["V", "2a", 0, 0.2141, 0.5083], ["V", "2a", 0, 0.7241, 0.7686], ["O", "2a", 0, 0.5468, 0.9927], ["O", "2a", 0, 0.572, 0.5177], ["O", "2a", 0, 0.9407, 0.9824], ["O", "2a", 0, 0.9464, 0.5032], ["O", "4b", 0.1944, 0.247, 0.7337], ["O", "4b", 0.194, 0.2509, 0.2644]], "relaxed_in": "r²SCAN+U (U = 1 eV on Cr and 1 eV on V)", "starting_structure": "a calculated one from the Open Quantum Materials Database"}, "ground_state": {"method": "r²SCAN+U", "program": "dft", "energy_above_hull_meV_per_atom": 44, "magnetic_order": "ferromagnetic"}, "notes_on_the_results": {"notes": ["Every transition is moved up by 1.16 eV, which makes the least direct gap 1.93 eV, as in HSE06. The band gap in HSE06 is 1.76 eV, and without phonons nothing is absorbed between the two.", "The transition across r²SCAN+U's least direct gap, at a point near k = (0, 0, 0.26), is forbidden or nearly so: its Kane energy 2|p|²/m is under 0.01 eV. The first transition at that point whose mean Kane energy is 1 eV or more lies 2.50 eV higher.", "Some polarisation reaches 1 per μm at 1.99 eV, and at 2.17 eV all of them do, a spread of 0.18 eV. By axis, it is first reached at 2.11 eV along a, 1.99 eV along b and 2.17 eV along c.", "Up to 9 eV, the mean ε₂, smoothed by 0.1 eV, has peaks of 6.3 at 3.2 eV, 8.1 at 4.9 eV and 6.9 at 8.0 eV.", "Light of 589 nm lies above the direct gap, so the index there is the real part of a complex one, which we haven't tested and which can change fast with the wavelength. The mean index doesn't rise from 656 nm to 486, where it is 3.14 and 3.07, so it has no Abbe number.", "Sunlight (AM1.5G) offers 20.7 mA/cm² above the band gap of 1.76 eV, of which a film 500 nm thick on a mirror, with no reflection at its front, absorbs 14.0 by direct transitions. With only the radiative loss of a perfect absorber with that gap, a film's efficiency would be 18.7%. That is as uncertain as the absorption near the edge.", "The shift exceeds the gap that it corrects, so the strength of the absorption near the edge is uncertain. Where that absorption is strong, the index is uncertain too, even at long wavelengths. In a magnet one shift for all transitions is crude, and those within an ion's own shell, which colour many such crystals, are missing.", "The remaining notes are on the crystal's structure and ground state.", "The crystal's relaxation began in space group I4_1md with 12 atoms in the primitive cell, and didn't keep that symmetry.", "The crystal lies 44 meV per atom above another structure of this formula, a measured one (COD 1537316) in space group Cmcm.", "The gap depends on the magnetic order: on the k-points of the final runs in r²SCAN+U, an order with opposed spins at +5.7 meV per Cr has a gap about 0.3 eV wider than the given order's."]}, "run_times": {"this_property": ["HSE06 single point with band energies (24 atoms, 36 k-points, bands at 10 k-points, spin-polarised): 78 s on 16 vCPUs (AMD EPYC).", "r²SCAN+U single point with independent-particle optics (24 atoms, 160 k-points, 80-point k-mesh for the optics, 207 bands, k·p interpolation between the k-points, spin-polarised): 95 s on 16 vCPUs (AMD EPYC).", "r²SCAN+U single point with independent-particle optics (24 atoms, 160 k-points, 1 k-point for the optics, 70 empty bands, spin-polarised): 78 s on 16 vCPUs (AMD EPYC).", "Together these used 67 vCPU-minutes."]}}